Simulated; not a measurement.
{"formula": "Mg2Al2S5", "space_group": "P-3m1", "property": "point defect", "of": {"defect": "F on S's site", "site": ["S", "2d", "1/3", "2/3", 0.811]}, "method": {"name": "HSE06 supercell at one k-point, with the atoms held where r²SCAN+rVV10 left them after a search in PBEsol, and corrected for its size", "program": "VASP 6.6.1, with our DFT code for the band gap and the permittivities, and pydefect 0.10.1 for the correction"}, "notes": ["Charges from +1 to −1 were calculated, in a supercell of 63 atoms whose images lie 9.7 Å apart. There, at one mean-value k-point, away from Γ, VASP relaxed 13 defect structures with PBEsol, and then, with r²SCAN+rVV10, the best at each charge that the defect held. A relaxation stops, often at its first step in the second functional, once it is predicted to gain under 4 meV more in the first or 8 meV in the second, and that gain is counted. One that runs out of steps may have up to 50 meV left. The size correction (after Kumagai and Oba) uses a static permittivity of 6.6 to 9.6 by axis. Of three sites it is on the one that is lowest at a charge of +1, by 0.40 and 1.16 eV in PBEsol. Its other charges were started only there, and on another site its levels may differ.", "Only the nearest neighbours are listed, so longer bonds may be left out.", "The remaining notes are on the crystal's structure and ground state.", "The gap in r²SCAN+rVV10 is typically 20 to 30% too narrow, by our tests."], "caution": "Some of these results are doubtful; see the notes after them.", "values": {"host_band_gap_eV": 2.94, "stable_charges": null, "transition_levels": [{"charges": "+1/-1", "above_valence_band_eV": null, "below_conduction_band_eV": null}]}, "structure": {"cell": {"a": 3.683, "c": 15.205}, "sites": [["Mg", "2d", "1/3", "2/3", 0.0992], ["Al", "2d", "1/3", "2/3", 0.6692], ["S", "1a", 0, 0, 0], ["S", "2d", "1/3", "2/3", 0.3934], ["S", "2d", "1/3", "2/3", 0.811]], "relaxed_in": "r²SCAN+rVV10", "starting_structure": "a calculated one, made by putting other elements into a structure from the Materials Project or the Crystallography Open Database and relaxing it with the learned potential PET-OMat"}, "ground_state": {"method": "r²SCAN+rVV10", "program": "our DFT code", "energy_above_hull_meV_per_atom": 29, "magnetic_order": "none"}, "notes_on_the_results": {"notes": ["VASP then ran HSE06 on four of the defect's structures and on the perfect cell, with the atoms held. Those are the states that were stable in r²SCAN or might become so, and the hybrid hasn't tested any other charge. The valence-band top is the perfect cell's highest level, moved by r²SCAN's step from its k-point to the true top, and the gap of 2.9 eV is HSE06's by our DFT code.", "As the Fermi level rises through the gap, the defect's charge seems to go from +1 to −1. (+1/−1) isn't settled: at a charge of 0, the study in r²SCAN, with self-interaction taken out, traps its electron, and the hybrid binds it less than that study does, and by under 0.6 eV if at all, on a structure from that study. Whatever that state's energy, the charges +1 and −1 cross 2.53 eV above the valence-band top and 0.40 eV below the conduction-band bottom, so the donor level is at least that deep. The charge of −1 may not be stable at all, since the state at a charge of 0 may lie lower.", "Counting from the valence-band top, the study from r²SCAN+rVV10's energies, in the same gap, has (+1/0) at 2.45 eV; (0/−1) at 2.65 eV. That study's energy at a charge of 0 isn't plain r²SCAN's, whose self-interaction tends to spread a carrier. The trapped electron's energy is taken from its orbital, as calculated in the same structure without that carrier. Not all of that study's levels are settled.", "At a charge of +1, it has 1 Al at 1.72 Å, where S had 1 Al at 2.16 Å and 3 Mg at 2.53 Å (of which 3 Mg are now 2.81 to 2.91 Å away), and lies 0.4 Å off the site. At a charge of −1, it has 3 Mg at 2.05 Å, where S had 1 Al at 2.16 Å and 3 Mg at 2.53 Å (of which 1 Al is now 2.72 Å away), and lies 0.9 Å off the site.", "With self-interaction taken out, the study in r²SCAN traps an electron 0.49 eV from the conduction-band bottom, at a charge of 0. Methods can differ by half an eV or more on such a carrier, even on one structure.", "These further numbers aren't settled. A state at a charge of 0 isn't counted, since a carrier is bound less than in r²SCAN with its self-interaction taken out. If it is counted, then by HSE06's own states, at +1, 0 and −1, the metastable (+1/0) lies 0.08 eV below the conduction-band bottom.", "HSE06 often makes so wide a gap too narrow, by a few tenths of an eV or, in the widest, by over 2 eV, so levels may lie further from one edge or both than is given, and one just inside the true gap may be missed."], "on_the_method": {"known_error": "Twenty donors' levels were 0.13 eV from measured ones on average, but the eight deeper than 0.1 eV were 0.3 off and the worst 1.2."}}, "run_times": {"this_property": ["Our DFT code, r²SCAN single point, 2 runs (9 atoms): 6 s (300 k-points) and 8 s (72 k-points) on 4 vCPUs (AMD EPYC).", "Our DFT code, r²SCAN single point with band energies, 2 runs (9 atoms, 72 k-points): 7 s (bands at 26 k-points) and 11 s (bands at 74 k-points) on 4 vCPUs (AMD EPYC).", "Our DFT code, HSE06 single point with band energies (9 atoms, 72 k-points, bands at 1 k-point): 22 s on 16 vCPUs (AMD EPYC).", "Our DFT code, r²SCAN single point with band energies (9 atoms, 144 k-points, bands at 4 k-points): 6 s on 4 vCPUs (Intel Xeon 6975P-C).", "Our DFT code, r²SCAN DFPT Γ-point phonons, permittivity and Born charges with their ground state (9 atoms, 144 k-points, further k-points of its own for the field's response): 74 s on 4 vCPUs (Intel Xeon 6975P-C).", "pydefect, finite-size charge corrections, 20 runs: 2 to 3 s each on 4 vCPUs (AMD EPYC), summing to 46 s.", "Its runs, timed or not, include those on the perfect crystal, and the semilocal search for the defect's structures."]}}